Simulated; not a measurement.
{"formula": "P4O7", "space_group": "P2_1/c", "property": "relaxed structure and formation energy", "method": {"name": "r²SCAN+rVV10", "program": "dft", "known_error": "On crystals of molecules or chains in our tests, it missed measured formation enthalpies by 0.07 eV per atom and volumes by 3% on average. Its competing phases and elements may have used any of our builds. Put on one zero, their energies agreed within 0.13 meV per atom in nine of ten, but about one magnetic run in fifty ended in another state."}, "notes": ["A learned potential took the relaxation's first steps, and DFT finished it. No distortion of lower symmetry was looked for, except any that an order of spins or orbitals brings, so the crystal may be unstable against one.", "The hull is built from a list of measured and predicted phases of these elements, in the same method. Most of those were relaxed by a learned potential and then loosely by DFT, which in a few left the potential's cell as it was.", "The cohesive energy is relative to free atoms, and not to free molecules.", "A label such as P1 counts that element's sites, in the structure's order.", "The formation energy is relative to black P (measured enthalpies usually start from red P or else from white P, which lies higher) and O₂ molecules.", "Our list of phases has no other structure of this formula, so none was compared.", "In a crystal of molecules, the gap in r²SCAN+rVV10 was typically 35 to 45% narrower than by G₀W₀ in our tests."], "values": {"formation_energy_eV_per_atom": -1.807, "energy_above_hull_meV_per_atom": 120, "cohesive_energy_eV_per_atom": 4.91, "band_gap_eV": 4.15, "gap_is_direct": false, "least_direct_gap_eV": 4.28, "density_g_per_cm3": 2.57, "volume_Å3_per_atom": 13.84, "magnetic_order": "none", "dimensions_of_bonding": 0, "is_polar": false, "nearest_neighbours_Å": {"P–O": 1.45}, "neighbours": {"P1, P3 and P4": "3 O at 1.64 to 1.69 Å", "P2": "4 O (1 at 1.45, 1 at 1.58 and 2 at 1.59 Å)", "O1, O2, O4, O5, O6 and O7": "2 P at 1.58 to 1.69 Å (123 to 128° apart)", "O3": "1 P at 1.45 Å"}, "lowest_mixture_of_other_formulas": [{"formula": "P2O5", "space_group": "Pnma", "share_of_atoms": 0.891, "formation_energy_eV_per_atom": -2.163, "structure_is_from": "the Materials Project"}, {"formula": "P", "share_of_atoms": 0.109}], "energy_above_that_mixture_meV_per_atom": 120}, "measured": ["Measured at an unlisted temperature: a = 6.852 Å, b = 9.966 Å, c = 11.279 Å and β = 120.29° (Jost and Schneider, Acta Crystallographica B 37, 222, 1981; COD 2106353). The relaxed volume is 8.4% smaller. In the measured cell, the relaxed fractional coordinates put every atom within 0.12 Å of its measured place.", "Measured: volume 15.12 Å³/atom (diffraction).", "Measured: volume 15.11 Å³/atom (diffraction)."], "structure": {"cell": {"a": 6.62, "b": 9.667, "c": 10.916, "beta": 119.33}, "sites": [["P", "4e", 0.0183, 0.2099, 0.0178], ["P", "4e", 0.2121, 0.6052, 0.8827], ["P", "4e", 0.3551, 0.6026, 0.1783], ["P", "4e", 0.4663, 0.6601, 0.5521], ["O", "4e", 0.0141, 0.1818, 0.6383], ["O", "4e", 0.107, 0.6848, 0.1188], ["O", "4e", 0.1797, 0.5193, 0.7652], ["O", "4e", 0.2022, 0.6125, 0.5088], ["O", "4e", 0.3008, 0.5249, 0.0273], ["O", "4e", 0.3975, 0.7253, 0.9209], ["O", "4e", 0.4816, 0.2298, 0.3216]], "relaxed_in": "r²SCAN+rVV10", "before_relaxation": {"source": "a measured one from the Crystallography Open Database", "space_group": "P2_1/c", "cell": {"a": 6.852, "b": 9.966, "c": 11.279, "beta": 120.29}, "sites": [["P", "4e", 0.0094, 0.21, 0.0211], ["P", "4e", 0.2082, 0.6097, 0.8824], ["P", "4e", 0.3496, 0.6059, 0.1692], ["P", "4e", 0.46, 0.666, 0.5506], ["O", "4e", 0.007, 0.1855, 0.6372], ["O", "4e", 0.1121, 0.6864, 0.1109], ["O", "4e", 0.1753, 0.5274, 0.7696], ["O", "4e", 0.2072, 0.6186, 0.5086], ["O", "4e", 0.2948, 0.5322, 0.0227], ["O", "4e", 0.3951, 0.7247, 0.9278], ["O", "4e", 0.49, 0.227, 0.3284]]}}, "notes_on_the_results": {"notes": ["Its volume ends 8% smaller than in the measured structure from which it began. The calculation leaves out thermal and zero-point expansion.", "Through their 3 O, P1, P3 and P4 each share corners with 3 P (P–O–P 123 to 128°). Through its 4 O, P2 shares corners with 3 P (P–O–P 123 to 124°).", "The strongest bonds, judged by their lengths, form separate P₄O₇ groups, and the shortest contact between those is O–O at 2.87 Å.", "The relaxed crystal is itself among the listed phases, one from the Materials Project, and the Materials Project or the COD lists a sample in its space group.", "No moments survive from a start with parallel spins.", "The band gap is indirect, from Γ to the zone-boundary point k = (0.5, 0, 0). The least direct gap lies at the zone-boundary point k = (0.5, 0, 0). Here k is in the reciprocal axes of the conventional cell."]}, "run_times": {"relaxation_and_ground_state": ["The learned potential PET-MAD, first guess at the structure, which DFT may not use (44 atoms): 14 s on 4 vCPUs (Intel Xeon).", "r²SCAN+rVV10 single point (44 atoms, 16 k-points, spin-polarised): 47 s on 4 vCPUs (Intel Xeon 6975P-C).", "r²SCAN+rVV10 relaxation, 2 runs (44 atoms): 21 s (72 k-points, 2 steps) and 22 s (16 k-points, 13 steps) on 16 vCPUs (AMD EPYC).", "r²SCAN+rVV10 single point with band energies (44 atoms, 20 k-points, bands at 69 k-points): 3 s on one H100 GPU.", "r²SCAN+rVV10 single point with band energies (44 atoms, 20 k-points, bands at 30 k-points): 30 s on 16 vCPUs (Intel Xeon).", "Together these used 24 vCPU-minutes and 3 s of an H100."]}}